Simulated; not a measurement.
{"material": "amorphous Si₀.₉Zn₀.₁O₁.₉ on GaN", "family": "amorphous insulators on GaN and silicon carbide", "design": {"channel": "GaN", "host": "Si", "guest": "Zn", "share": 0.1, "nitrogen": 0}, "what": "one periodic stack of amorphous Si₀.₉Zn₀.₁O₁.₉ and GaN(0001), with two interfaces", "formula": "Ga120Zn4H18N120O89Si38", "method": "Quenched from the melt with the learned potential PET-MAD, and partly relaxed in r²SCAN with the channel's inner planes held. The barriers use this stack's line-up, HSE06 edges for the channel, and dielectric-dependent PBE0 edges for the vibrating glass. The channel is two mirrored halves, whose backs are capped with hydrogen and face each other across a gap.", "check_against_measurements": {"summary": "Barriers for holes were compared with 18 photoemission values from three groups, mostly of simple oxides on GaN. A change of insulator within one group's values was 0.63 eV off, against 1.03 eV for predicting no change, but among the metal oxides alone it was hardly better than predicting no change. Barriers for electrons failed the same check (1.6 eV off, no better than no change), and oxynitrides, the interface's own dipole and the other properties are unchecked.", "properties": {"barrier for holes": {"bar": "missed, with an error in a change of 0.63 eV, where 0.5 was allowed and predicting no change gives 1.03", "least_change_taken_as_resolved": "0.65 eV"}}, "failed": {"barrier for electrons": "an error in a change of 1.63 eV, against a bar of 0.50 and 1.60 for predicting no change"}}, "known_limit": "Against 12 measured cases on GaN and SiC, ten of this method's conduction edges were within about 0.8 eV, as often high as low. MgO's was about 3 eV too low, and that of an oxide of Al and Ti 1.5 eV too high. So a change in the barrier for electrons between insulators was no better than predicting none.", "caveats": ["By our own rule, a cell is partly crystallised if its cations' strongest Bragg peak is over half a perfect crystal's. Glassy ones have 0.15 to 0.4 of it, and some lie between.", "The hybrid's gaps of these glasses can miss those of real films by about 2 eV either way. Silica's is 9.9 eV against a measured 8.9 (Afanas'ev and Stesmans, 2000), and MgO's barriers on GaN are 2.3 eV for holes and 0.1 for electrons, against a measured 1.2 and 2.8 (Supardan and colleagues, 2019)."], "against_photoemission": "This very pair wasn't compared. In the check's SiO₂ on GaN, the barrier for holes is within 0.1 eV of the median of 2 series of measurements (whose values span 1.2 eV). This design may miss by another amount.", "quench_ps": 13.8, "partly_crystallised": false, "strongest_bragg_peak_of_the_cations": 0.23, "barriers_ev": {"electrons": 2.778, "holes": 2.971}, "r2scan_gap_at_one_k_point_ev": 2.425, "largest_force_left_ev_angstrom": 0.127, "structure_from_learned_potential": {"lattice_angstrom": [[9.567, 5.524, 0.0], [-9.567, 5.524, 0.0], [0.0, 0.0, 46.513]], "sites_fractional": [["Ga", 0.0104, 0.5031, 0.6039], ["Ga", 0.1715, 0.8355, 0.602], ["Ga", 0.0085, 0.0063, 0.6039], ["Ga", 0.1662, 0.3334, 0.6001], ["Ga", 0.3389, 0.6738, 0.6024], ["Ga", 0.3331, 0.1688, 0.6058], ["Ga", 0.5032, 0.5004, 0.5964], ["Ga", 0.6695, 0.8371, 0.6047], ["Ga", 0.5006, 0.003, 0.6031], ["Ga", 0.6753, 0.3358, 0.6076], ["Ga", 0.8386, 0.6663, 0.6039], ["Ga", 0.8359, 0.1744, 0.6009], ["N", 0.1722, 0.6707, 0.5881], ["N", 0.3343, 0.0061, 0.5892], ["N", 0.1711, 0.1693, 0.5885], ["N", 0.3376, 0.5046, 0.5893], ["N", 0.5077, 0.8387, 0.5888], ["N", 0.504, 0.333, 0.591], ["N", 0.6709, 0.6693, 0.59], ["N", 0.8382, 0.0038, 0.5911], ["N", 0.6634, 0.1693, 0.5891], ["N", 0.8391, 0.4992, 0.5908], ["N", 0.0027, 0.8361, 0.5899], ["N", 0.0033, 0.3375, 0.587], ["Ga", 0.1667, 0.6669, 0.547], ["Ga", 0.3334, 0.001, 0.5477], ["Ga", 0.1674, 0.1661, 0.5472], ["Ga", 0.3326, 0.501, 0.5465], ["Ga", 0.5014, 0.8346, 0.5475], ["Ga", 0.5005, 0.3304, 0.5478], ["Ga", 0.6692, 0.669, 0.5471], ["Ga", 0.8343, 0.0006, 0.5481], ["Ga", 0.6653, 0.1672, 0.5476], ["Ga", 0.834, 0.4988, 0.5486], ["Ga", 0.0008, 0.8338, 0.5478], ["Ga", 1.0, 0.3345, 0.5464], ["N", 0.0, 0.5, 0.5336], ["N", 0.1667, 0.8333, 0.5336], ["N", 0.0, 0.0, 0.5336], ["N", 0.1667, 0.3333, 0.5336], ["N", 0.3333, 0.6667, 0.5336], ["N", 0.3333, 0.1667, 0.5336], ["N", 0.5, 0.5, 0.5336], ["N", 0.6667, 0.8333, 0.5336], ["N", 0.5, 0.0, 0.5336], ["N", 0.6667, 0.3333, 0.5336], ["N", 0.8333, 0.6667, 0.5336], ["N", 0.8333, 0.1667, 0.5336], ["Ga", 0.0, 0.5, 0.4915], ["Ga", 0.1667, 0.8333, 0.4915], ["Ga", 0.0, 0.0, 0.4915], ["Ga", 0.1667, 0.3333, 0.4915], ["Ga", 0.3333, 0.6667, 0.4915], ["Ga", 0.3333, 0.1667, 0.4915], ["Ga", 0.5, 0.5, 0.4915], ["Ga", 0.6667, 0.8333, 0.4915], ["Ga", 0.5, 0.0, 0.4915], ["Ga", 0.6667, 0.3333, 0.4915], ["Ga", 0.8333, 0.6667, 0.4915], ["Ga", 0.8333, 0.1667, 0.4915], ["N", 0.1667, 0.6667, 0.4778], ["N", 0.3333, 1.0, 0.4778], ["N", 0.1667, 0.1667, 0.4778], ["N", 0.3333, 0.5, 0.4778], ["N", 0.5, 0.8333, 0.4778], ["N", 0.5, 0.3333, 0.4778], ["N", 0.6667, 0.6667, 0.4778], ["N", 0.8333, 1.0, 0.4778], ["N", 0.6667, 0.1667, 0.4778], ["N", 0.8333, 0.5, 0.4778], ["N", 0.0, 0.8333, 0.4778], ["N", 1.0, 0.3333, 0.4778], ["Ga", 0.1667, 0.6667, 0.4357], ["Ga", 0.3333, 1.0, 0.4357], ["Ga", 0.1667, 0.1667, 0.4357], ["Ga", 0.3333, 0.5, 0.4357], ["Ga", 0.5, 0.8333, 0.4357], ["Ga", 0.5, 0.3333, 0.4357], ["Ga", 0.6667, 0.6667, 0.4357], ["Ga", 0.8333, 1.0, 0.4357], ["Ga", 0.6667, 0.1667, 0.4357], ["Ga", 0.8333, 0.5, 0.4357], ["Ga", 0.0, 0.8333, 0.4357], ["Ga", 1.0, 0.3333, 0.4357], ["N", 0.0, 0.5, 0.4219], ["N", 0.1667, 0.8333, 0.4219], ["N", 0.0, 0.0, 0.4219], ["N", 0.1667, 0.3333, 0.4219], ["N", 0.3333, 0.6667, 0.4219], ["N", 0.3333, 0.1667, 0.4219], ["N", 0.5, 0.5, 0.4219], ["N", 0.6667, 0.8333, 0.4219], ["N", 0.5, 0.0, 0.4219], ["N", 0.6667, 0.3333, 0.4219], ["N", 0.8333, 0.6667, 0.4219], ["N", 0.8333, 0.1667, 0.4219], ["Ga", 0.0, 0.5, 0.3799], ["Ga", 0.1667, 0.8333, 0.3799], ["Ga", 0.0, 0.0, 0.3799], ["Ga", 0.1667, 0.3333, 0.3799], ["Ga", 0.3333, 0.6667, 0.3799], ["Ga", 0.3333, 0.1667, 0.3799], ["Ga", 0.5, 0.5, 0.3799], ["Ga", 0.6667, 0.8333, 0.3799], ["Ga", 0.5, 0.0, 0.3799], ["Ga", 0.6667, 0.3333, 0.3799], ["Ga", 0.8333, 0.6667, 0.3799], ["Ga", 0.8333, 0.1667, 0.3799], ["N", 0.1667, 0.6667, 0.3661], ["N", 0.3333, 1.0, 0.3661], ["N", 0.1667, 0.1667, 0.3661], ["N", 0.3333, 0.5, 0.3661], ["N", 0.5, 0.8333, 0.3661], ["N", 0.5, 0.3333, 0.3661], ["N", 0.6667, 0.6667, 0.3661], ["N", 0.8333, 1.0, 0.3661], ["N", 0.6667, 0.1667, 0.3661], ["N", 0.8333, 0.5, 0.3661], ["N", 0.0, 0.8333, 0.3661], ["N", 1.0, 0.3333, 0.3661], ["H", 0.3333, 1.0, 0.3442], ["H", 0.1667, 0.1667, 0.3442], ["H", 0.3333, 0.5, 0.3442], ["H", 0.5, 0.8333, 0.3442], ["H", 0.6667, 0.6667, 0.3442], ["H", 0.6667, 0.1667, 0.3442], ["H", 0.8333, 0.5, 0.3442], ["H", 0.0, 0.8333, 0.3442], ["H", 1.0, 0.3333, 0.3442], ["Ga", 0.0007, 0.4958, 0.9995], ["Ga", 0.158, 0.8245, 0.9993], ["Ga", 0.0101, 0.0007, 0.0025], ["Ga", 0.153, 0.3211, 0.002], ["Ga", 0.3329, 0.6645, 0.9997], ["Ga", 0.335, 0.1666, 0.0025], ["Ga", 0.494, 0.4991, 0.9984], ["Ga", 0.6695, 0.8467, 0.0011], ["Ga", 0.5002, 0.0028, 0.9987], ["Ga", 0.6663, 0.335, 0.0005], ["Ga", 0.827, 0.6609, 0.9955], ["Ga", 0.8323, 0.1563, 0.001], ["N", 0.1659, 0.6636, 0.0132], ["N", 0.3271, 0.9926, 0.0135], ["N", 0.1709, 0.1652, 0.0159], ["N", 0.3237, 0.4917, 0.0134], ["N", 0.4983, 0.8363, 0.0139], ["N", 0.5031, 0.3383, 0.0144], ["N", 0.6644, 0.6712, 0.0111], ["N", 0.8439, 0.9985, 0.0159], ["N", 0.6688, 0.1691, 0.0134], ["N", 0.834, 0.501, 0.0122], ["N", 0.9914, 0.8254, 0.0132], ["N", 0.9917, 0.3287, 0.0154], ["Ga", 0.1669, 0.6664, 0.0553], ["Ga", 0.3324, 0.998, 0.0554], ["Ga", 0.1673, 0.1666, 0.0571], ["Ga", 0.3323, 0.499, 0.0554], ["Ga", 0.4995, 0.834, 0.0557], ["Ga", 0.5009, 0.3348, 0.056], ["Ga", 0.6672, 0.6675, 0.0544], ["Ga", 0.8348, 1.0, 0.057], ["Ga", 0.667, 0.1671, 0.0555], ["Ga", 0.8338, 0.5007, 0.0549], ["Ga", 0.9983, 0.8314, 0.0554], ["Ga", 0.9987, 0.333, 0.0564], ["N", 0.0, 0.5, 0.0696], ["N", 0.1667, 0.8333, 0.0696], ["N", 0.0, 0.0, 0.0696], ["N", 0.1667, 0.3333, 0.0696], ["N", 0.3333, 0.6667, 0.0696], ["N", 0.3333, 0.1667, 0.0696], ["N", 0.5, 0.5, 0.0696], ["N", 0.6667, 0.8333, 0.0696], ["N", 0.5, 0.0, 0.0696], ["N", 0.6667, 0.3333, 0.0696], ["N", 0.8333, 0.6667, 0.0696], ["N", 0.8333, 0.1667, 0.0696], ["Ga", 0.0, 0.5, 0.1117], ["Ga", 0.1667, 0.8333, 0.1117], ["Ga", 0.0, 0.0, 0.1117], ["Ga", 0.1667, 0.3333, 0.1117], ["Ga", 0.3333, 0.6667, 0.1117], ["Ga", 0.3333, 0.1667, 0.1117], ["Ga", 0.5, 0.5, 0.1117], ["Ga", 0.6667, 0.8333, 0.1117], ["Ga", 0.5, 0.0, 0.1117], ["Ga", 0.6667, 0.3333, 0.1117], ["Ga", 0.8333, 0.6667, 0.1117], ["Ga", 0.8333, 0.1667, 0.1117], ["N", 0.1667, 0.6667, 0.1254], ["N", 0.3333, 1.0, 0.1254], ["N", 0.1667, 0.1667, 0.1254], ["N", 0.3333, 0.5, 0.1254], ["N", 0.5, 0.8333, 0.1254], ["N", 0.5, 0.3333, 0.1254], ["N", 0.6667, 0.6667, 0.1254], ["N", 0.8333, 1.0, 0.1254], ["N", 0.6667, 0.1667, 0.1254], ["N", 0.8333, 0.5, 0.1254], ["N", 0.0, 0.8333, 0.1254], ["N", 1.0, 0.3333, 0.1254], ["Ga", 0.1667, 0.6667, 0.1675], ["Ga", 0.3333, 1.0, 0.1675], ["Ga", 0.1667, 0.1667, 0.1675], ["Ga", 0.3333, 0.5, 0.1675], ["Ga", 0.5, 0.8333, 0.1675], ["Ga", 0.5, 0.3333, 0.1675], ["Ga", 0.6667, 0.6667, 0.1675], ["Ga", 0.8333, 1.0, 0.1675], ["Ga", 0.6667, 0.1667, 0.1675], ["Ga", 0.8333, 0.5, 0.1675], ["Ga", 0.0, 0.8333, 0.1675], ["Ga", 1.0, 0.3333, 0.1675], ["N", 0.0, 0.5, 0.1813], ["N", 0.1667, 0.8333, 0.1813], ["N", 0.0, 0.0, 0.1813], ["N", 0.1667, 0.3333, 0.1813], ["N", 0.3333, 0.6667, 0.1813], ["N", 0.3333, 0.1667, 0.1813], ["N", 0.5, 0.5, 0.1813], ["N", 0.6667, 0.8333, 0.1813], ["N", 0.5, 0.0, 0.1813], ["N", 0.6667, 0.3333, 0.1813], ["N", 0.8333, 0.6667, 0.1813], ["N", 0.8333, 0.1667, 0.1813], ["Ga", 0.0, 0.5, 0.2234], ["Ga", 0.1667, 0.8333, 0.2234], ["Ga", 0.0, 0.0, 0.2234], ["Ga", 0.1667, 0.3333, 0.2234], ["Ga", 0.3333, 0.6667, 0.2234], ["Ga", 0.3333, 0.1667, 0.2234], ["Ga", 0.5, 0.5, 0.2234], ["Ga", 0.6667, 0.8333, 0.2234], ["Ga", 0.5, 0.0, 0.2234], ["Ga", 0.6667, 0.3333, 0.2234], ["Ga", 0.8333, 0.6667, 0.2234], ["Ga", 0.8333, 0.1667, 0.2234], ["N", 0.1667, 0.6667, 0.2371], ["N", 0.3333, 1.0, 0.2371], ["N", 0.1667, 0.1667, 0.2371], ["N", 0.3333, 0.5, 0.2371], ["N", 0.5, 0.8333, 0.2371], ["N", 0.5, 0.3333, 0.2371], ["N", 0.6667, 0.6667, 0.2371], ["N", 0.8333, 1.0, 0.2371], ["N", 0.6667, 0.1667, 0.2371], ["N", 0.8333, 0.5, 0.2371], ["N", 0.0, 0.8333, 0.2371], ["N", 1.0, 0.3333, 0.2371], ["H", 0.3333, 1.0, 0.259], ["H", 0.1667, 0.1667, 0.259], ["H", 0.3333, 0.5, 0.259], ["H", 0.5, 0.8333, 0.259], ["H", 0.6667, 0.6667, 0.259], ["H", 0.6667, 0.1667, 0.259], ["H", 0.8333, 0.5, 0.259], ["H", 0.0, 0.8333, 0.259], ["H", 1.0, 0.3333, 0.259], ["O", 0.5209, 0.2746, 0.866], ["O", 0.3855, 0.7788, 0.899], ["O", 0.0785, 0.0048, 0.9576], ["Si", 0.8191, 0.1385, 0.7644], ["Si", 0.1723, 0.3644, 0.9049], ["Si", 0.8129, 0.5082, 0.8277], ["Si", 0.0426, 0.1221, 0.9435], ["O", 0.0859, 0.7807, 0.9621], ["O", 0.7555, 0.487, 0.795], ["O", 0.251, 0.4851, 0.6825], ["Si", 0.6471, 0.9815, 0.8128], ["Si", 0.4075, 0.1405, 0.8839], ["O", 0.6508, 0.6367, 0.7824], ["Si", 0.2994, 0.152, 0.8053], ["O", 0.5372, 0.3157, 0.6967], ["O", 0.2484, 0.9023, 0.7343], ["O", 0.02, 0.7446, 0.706], ["Si", 0.3325, 0.823, 0.7427], ["Si", 0.7054, 0.5403, 0.7677], ["O", 0.9879, 0.3335, 0.6807], ["O", 0.7797, 0.1167, 0.8298], ["O", 0.6246, 0.8436, 0.8706], ["O", 0.6853, 0.8572, 0.8106], ["O", 0.9907, 0.0714, 0.873], ["O", 0.4873, 0.9178, 0.823], ["Si", 0.0153, 0.0067, 0.769], ["O", 0.8102, 0.2234, 0.9446], ["O", 0.722, 0.5302, 0.8521], ["O", 0.6359, 0.4812, 0.9069], ["O", 0.1491, 0.5059, 0.7783], ["O", 0.1718, 0.9905, 0.6867], ["O", 0.3031, 0.4944, 0.9194], ["Si", 0.9135, 0.5908, 0.7201], ["O", 0.5653, 0.5689, 0.6959], ["Si", 0.318, 0.3857, 0.847], ["Si", 0.6429, 0.929, 0.7292], ["O", 0.3502, 0.1853, 0.9638], ["O", 0.8442, 0.4535, 0.9219], ["O", 0.2468, 0.6627, 0.8239], ["O", 0.7174, 0.2294, 0.6856], ["O", 0.8046, 0.3607, 0.834], ["O", 0.1521, 0.0804, 0.7892], ["Si", 0.8744, 0.2826, 0.818], ["Si", 0.9316, 0.383, 0.9346], ["O", 0.8483, 0.837, 0.6845], ["Si", 0.1331, 0.5128, 0.7442], ["O", 0.7835, 0.6123, 0.9569], ["O", 0.9471, 0.1069, 0.7683], ["O", 0.2447, 0.1007, 0.8807], ["Si", 0.4805, 0.1835, 0.9495], ["Zn", 0.8071, 0.9669, 0.8682], ["Si", 0.4253, 0.596, 0.9416], ["O", 0.669, 0.04, 0.7804], ["O", 0.0783, 0.526, 0.6409], ["O", 0.6718, 0.8203, 0.6439], ["O", 0.1487, 0.3264, 0.6385], ["O", 0.7067, 0.9918, 0.9722], ["O", 0.4677, 0.4726, 0.863], ["O", 0.3255, 0.8158, 0.7774], ["O", 0.4942, 0.913, 0.735], ["Si", 0.8372, 0.2128, 0.6689], ["Zn", 0.726, 0.6376, 0.6726], ["O", 0.6347, 0.9839, 0.916], ["O", 0.0211, 0.469, 0.9618], ["Si", 0.7242, 0.4818, 0.9354], ["O", 0.7668, 0.0948, 0.7313], ["O", 0.8272, 0.2431, 0.6356], ["O", 0.4773, 0.5062, 0.9598], ["Si", 0.3273, 0.8231, 0.8114], ["O", 0.1543, 0.2106, 0.6879], ["Si", 0.0938, 0.7807, 0.8451], ["O", 0.8542, 0.6698, 0.6425], ["Si", 0.1773, 0.1137, 0.6645], ["Si", 0.217, 0.3546, 0.7059], ["Si", 0.5153, 0.4288, 0.7151], ["O", 0.8962, 0.8628, 0.7834], ["O", 0.3699, 0.6772, 0.9617], ["O", 0.255, 0.9108, 0.9222], ["O", 0.6607, 0.3726, 0.6457], ["O", 0.0377, 0.207, 0.9713], ["O", 0.1541, 0.2229, 0.9204], ["Si", 0.076, 0.9931, 0.8793], ["Si", 0.3375, 0.8402, 0.6541], ["O", 0.1266, 0.3739, 0.731], ["Zn", 0.0127, 0.8206, 0.6607], ["O", 0.0289, 0.3697, 0.91], ["O", 0.4063, 0.9985, 0.8754], ["O", 0.5053, 0.0628, 0.9618], ["O", 0.4693, 0.188, 0.9157], ["Si", 0.1257, 0.907, 0.7172], ["O", 0.353, 0.3733, 0.7221], ["O", 0.0311, 0.8802, 0.8531], ["O", 0.2021, 0.3598, 0.871], ["O", 0.4289, 0.1494, 0.7954], ["O", 0.2678, 0.6582, 0.7333], ["O", 0.2926, 0.2417, 0.8315], ["O", 0.9728, 0.6383, 0.8303], ["O", 0.8691, 0.2822, 0.7824], ["O", 0.3154, 0.185, 0.6449], ["Si", 0.1154, 0.4248, 0.6584], ["O", 0.339, 0.8104, 0.6874], ["O", 0.0567, 0.9744, 0.7377], ["O", 0.1894, 0.8289, 0.6419], ["O", 0.0395, 0.3756, 0.8258], ["O", 0.9952, 0.5169, 0.7334], ["O", 0.6251, 0.8582, 0.6972], ["O", 0.305, 0.4698, 0.8197], ["Si", 0.7524, 0.0572, 0.94], ["O", 0.8851, 0.0394, 0.9306], ["Si", 0.7283, 0.8031, 0.782], ["Si", 0.5899, 0.441, 0.8732], ["Si", 0.6768, 0.3479, 0.6792], ["O", 0.5559, 0.714, 0.9224], ["O", 0.6863, 0.8434, 0.7514], ["Si", 0.2995, 0.8574, 0.8933], ["Zn", 0.4176, 0.687, 0.6846], ["O", 0.3594, 0.7095, 0.6411], ["O", 0.5834, 0.4336, 0.7466], ["O", 0.8389, 0.6242, 0.7463], ["O", 0.8028, 0.4992, 0.6946], ["O", 0.2229, 0.8774, 0.823], ["O", 0.0444, 0.0123, 0.6434], ["O", 0.8305, 0.0653, 0.6717], ["Si", 0.7533, 0.8981, 0.6732], ["Si", 0.1826, 0.5039, 0.8119], ["O", 0.4672, 0.984, 0.6416], ["Si", 0.1119, 0.8917, 0.9374], ["Si", 0.5508, 0.8278, 0.9011], ["O", 0.0271, 0.8975, 0.9091], ["O", 0.1608, 0.7571, 0.8743], ["O", 0.6284, 0.3393, 0.9576]]}, "structure_after_r2scan": {"lattice_angstrom": [[9.567, 5.524, 0.0], [-9.567, 5.524, 0.0], [0.0, 0.0, 46.513]], "sites_fractional": [["Ga", 0.0092, 0.5019, 0.604], ["Ga", 0.1707, 0.8349, 0.6022], ["Ga", 0.0079, 0.0057, 0.6038], ["Ga", 0.1651, 0.3326, 0.6003], ["Ga", 0.3378, 0.6731, 0.6025], ["Ga", 0.3326, 0.1684, 0.6059], ["Ga", 0.5024, 0.5001, 0.5972], ["Ga", 0.6686, 0.836, 0.6048], ["Ga", 0.4996, 0.0021, 0.6032], ["Ga", 0.6742, 0.3353, 0.6075], ["Ga", 0.8375, 0.6655, 0.604], ["Ga", 0.8348, 0.1737, 0.601], ["N", 0.1711, 0.67, 0.5882], ["N", 0.3335, 0.0055, 0.5894], ["N", 0.1707, 0.169, 0.5886], ["N", 0.3366, 0.5039, 0.5896], ["N", 0.5069, 0.8379, 0.5889], ["N", 0.5033, 0.3328, 0.5911], ["N", 0.6701, 0.6686, 0.5901], ["N", 0.8375, 0.0034, 0.5912], ["N", 0.6626, 0.1686, 0.5893], ["N", 0.8383, 0.4986, 0.5908], ["N", 0.0022, 0.8355, 0.59], ["N", 0.0024, 0.3366, 0.5871], ["Ga", 0.1666, 0.6668, 0.5472], ["Ga", 0.3334, 0.001, 0.5478], ["Ga", 0.1674, 0.1661, 0.5473], ["Ga", 0.3325, 0.501, 0.5468], ["Ga", 0.5013, 0.8347, 0.5476], ["Ga", 0.5004, 0.3302, 0.5479], ["Ga", 0.6691, 0.669, 0.5472], ["Ga", 0.8343, 0.0006, 0.5482], ["Ga", 0.6651, 0.1671, 0.5478], ["Ga", 0.834, 0.4988, 0.5486], ["Ga", 0.0008, 0.8338, 0.5479], ["Ga", 1.0, 0.3345, 0.5465], ["N", 0.0, 0.5, 0.5336], ["N", 0.1667, 0.8333, 0.5336], ["N", 0.0, 0.0, 0.5336], ["N", 0.1667, 0.3333, 0.5336], ["N", 0.3333, 0.6667, 0.5336], ["N", 0.3333, 0.1667, 0.5336], ["N", 0.5, 0.5, 0.5336], ["N", 0.6667, 0.8333, 0.5336], ["N", 0.5, 0.0, 0.5336], ["N", 0.6667, 0.3333, 0.5336], ["N", 0.8333, 0.6667, 0.5336], ["N", 0.8333, 0.1667, 0.5336], ["Ga", 0.0, 0.5, 0.4915], ["Ga", 0.1667, 0.8333, 0.4915], ["Ga", 0.0, 0.0, 0.4915], ["Ga", 0.1667, 0.3333, 0.4915], ["Ga", 0.3333, 0.6667, 0.4915], ["Ga", 0.3333, 0.1667, 0.4915], ["Ga", 0.5, 0.5, 0.4915], ["Ga", 0.6667, 0.8333, 0.4915], ["Ga", 0.5, 0.0, 0.4915], ["Ga", 0.6667, 0.3333, 0.4915], ["Ga", 0.8333, 0.6667, 0.4915], ["Ga", 0.8333, 0.1667, 0.4915], ["N", 0.1667, 0.6667, 0.4778], ["N", 0.3333, 1.0, 0.4778], ["N", 0.1667, 0.1667, 0.4778], ["N", 0.3333, 0.5, 0.4778], ["N", 0.5, 0.8333, 0.4778], ["N", 0.5, 0.3333, 0.4778], ["N", 0.6667, 0.6667, 0.4778], ["N", 0.8333, 1.0, 0.4778], ["N", 0.6667, 0.1667, 0.4778], ["N", 0.8333, 0.5, 0.4778], ["N", 0.0, 0.8333, 0.4778], ["N", 1.0, 0.3333, 0.4778], ["Ga", 0.1667, 0.6667, 0.4357], ["Ga", 0.3333, 1.0, 0.4357], ["Ga", 0.1667, 0.1667, 0.4357], ["Ga", 0.3333, 0.5, 0.4357], ["Ga", 0.5, 0.8333, 0.4357], ["Ga", 0.5, 0.3333, 0.4357], ["Ga", 0.6667, 0.6667, 0.4357], ["Ga", 0.8333, 1.0, 0.4357], ["Ga", 0.6667, 0.1667, 0.4357], ["Ga", 0.8333, 0.5, 0.4357], ["Ga", 0.0, 0.8333, 0.4357], ["Ga", 1.0, 0.3333, 0.4357], ["N", 0.0, 0.5, 0.4219], ["N", 0.1667, 0.8333, 0.4219], ["N", 0.0, 0.0, 0.4219], ["N", 0.1667, 0.3333, 0.4219], ["N", 0.3333, 0.6667, 0.4219], ["N", 0.3333, 0.1667, 0.4219], ["N", 0.5, 0.5, 0.4219], ["N", 0.6667, 0.8333, 0.4219], ["N", 0.5, 0.0, 0.4219], ["N", 0.6667, 0.3333, 0.4219], ["N", 0.8333, 0.6667, 0.4219], ["N", 0.8333, 0.1667, 0.4219], ["Ga", 0.0, 0.5, 0.3799], ["Ga", 0.1667, 0.8333, 0.3799], ["Ga", 0.0, 0.0, 0.3799], ["Ga", 0.1667, 0.3333, 0.3799], ["Ga", 0.3333, 0.6667, 0.3799], ["Ga", 0.3333, 0.1667, 0.3799], ["Ga", 0.5, 0.5, 0.3799], ["Ga", 0.6667, 0.8333, 0.3799], ["Ga", 0.5, 0.0, 0.3799], ["Ga", 0.6667, 0.3333, 0.3799], ["Ga", 0.8333, 0.6667, 0.3799], ["Ga", 0.8333, 0.1667, 0.3799], ["N", 0.1667, 0.6667, 0.3661], ["N", 0.3333, 1.0, 0.3661], ["N", 0.1667, 0.1667, 0.3661], ["N", 0.3333, 0.5, 0.3661], ["N", 0.5, 0.8333, 0.3661], ["N", 0.5, 0.3333, 0.3661], ["N", 0.6667, 0.6667, 0.3661], ["N", 0.8333, 1.0, 0.3661], ["N", 0.6667, 0.1667, 0.3661], ["N", 0.8333, 0.5, 0.3661], ["N", 0.0, 0.8333, 0.3661], ["N", 1.0, 0.3333, 0.3661], ["H", 0.3333, 1.0, 0.3442], ["H", 0.1667, 0.1667, 0.3442], ["H", 0.3333, 0.5, 0.3442], ["H", 0.5, 0.8333, 0.3442], ["H", 0.6667, 0.6667, 0.3442], ["H", 0.6667, 0.1667, 0.3442], ["H", 0.8333, 0.5, 0.3442], ["H", 0.0, 0.8333, 0.3442], ["H", 1.0, 0.3333, 0.3442], ["Ga", 0.9995, 0.495, 0.9995], ["Ga", 0.1566, 0.8239, 0.9993], ["Ga", 0.0082, 0.9998, 0.0025], ["Ga", 0.1516, 0.3202, 0.0019], ["Ga", 0.3323, 0.664, 0.9996], ["Ga", 0.3337, 0.1663, 0.0024], ["Ga", 0.4926, 0.4986, 0.9984], ["Ga", 0.6686, 0.8461, 0.0012], ["Ga", 0.4992, 0.0022, 0.9988], ["Ga", 0.665, 0.3343, 0.0004], ["Ga", 0.8251, 0.6599, 0.9956], ["Ga", 0.8311, 0.1559, 0.0009], ["N", 0.1649, 0.6631, 0.0131], ["N", 0.3259, 0.9925, 0.0134], ["N", 0.1696, 0.1644, 0.0159], ["N", 0.3224, 0.491, 0.0133], ["N", 0.4976, 0.8358, 0.0139], ["N", 0.5022, 0.3379, 0.0142], ["N", 0.663, 0.6704, 0.0113], ["N", 0.8427, 0.9985, 0.016], ["N", 0.6678, 0.1688, 0.0135], ["N", 0.8329, 0.5002, 0.0121], ["N", 0.9901, 0.8247, 0.0132], ["N", 0.9909, 0.3282, 0.0154], ["Ga", 0.1668, 0.6664, 0.0552], ["Ga", 0.3322, 0.998, 0.0554], ["Ga", 0.1672, 0.1666, 0.057], ["Ga", 0.3321, 0.4988, 0.0554], ["Ga", 0.4994, 0.834, 0.0557], ["Ga", 0.5008, 0.3348, 0.0559], ["Ga", 0.6671, 0.6675, 0.0544], ["Ga", 0.8348, 1.0, 0.0571], ["Ga", 0.6669, 0.1672, 0.0556], ["Ga", 0.8337, 0.5006, 0.0549], ["Ga", 0.9981, 0.8314, 0.0554], ["Ga", 0.9986, 0.333, 0.0564], ["N", 0.0, 0.5, 0.0696], ["N", 0.1667, 0.8333, 0.0696], ["N", 0.0, 0.0, 0.0696], ["N", 0.1667, 0.3333, 0.0696], ["N", 0.3333, 0.6667, 0.0696], ["N", 0.3333, 0.1667, 0.0696], ["N", 0.5, 0.5, 0.0696], ["N", 0.6667, 0.8333, 0.0696], ["N", 0.5, 0.0, 0.0696], ["N", 0.6667, 0.3333, 0.0696], ["N", 0.8333, 0.6667, 0.0696], ["N", 0.8333, 0.1667, 0.0696], ["Ga", 0.0, 0.5, 0.1117], ["Ga", 0.1667, 0.8333, 0.1117], ["Ga", 0.0, 0.0, 0.1117], ["Ga", 0.1667, 0.3333, 0.1117], ["Ga", 0.3333, 0.6667, 0.1117], ["Ga", 0.3333, 0.1667, 0.1117], ["Ga", 0.5, 0.5, 0.1117], ["Ga", 0.6667, 0.8333, 0.1117], ["Ga", 0.5, 0.0, 0.1117], ["Ga", 0.6667, 0.3333, 0.1117], ["Ga", 0.8333, 0.6667, 0.1117], ["Ga", 0.8333, 0.1667, 0.1117], ["N", 0.1667, 0.6667, 0.1254], ["N", 0.3333, 1.0, 0.1254], ["N", 0.1667, 0.1667, 0.1254], ["N", 0.3333, 0.5, 0.1254], ["N", 0.5, 0.8333, 0.1254], ["N", 0.5, 0.3333, 0.1254], ["N", 0.6667, 0.6667, 0.1254], ["N", 0.8333, 1.0, 0.1254], ["N", 0.6667, 0.1667, 0.1254], ["N", 0.8333, 0.5, 0.1254], ["N", 0.0, 0.8333, 0.1254], ["N", 1.0, 0.3333, 0.1254], ["Ga", 0.1667, 0.6667, 0.1675], ["Ga", 0.3333, 1.0, 0.1675], ["Ga", 0.1667, 0.1667, 0.1675], ["Ga", 0.3333, 0.5, 0.1675], ["Ga", 0.5, 0.8333, 0.1675], ["Ga", 0.5, 0.3333, 0.1675], ["Ga", 0.6667, 0.6667, 0.1675], ["Ga", 0.8333, 1.0, 0.1675], ["Ga", 0.6667, 0.1667, 0.1675], ["Ga", 0.8333, 0.5, 0.1675], ["Ga", 0.0, 0.8333, 0.1675], ["Ga", 1.0, 0.3333, 0.1675], ["N", 0.0, 0.5, 0.1813], ["N", 0.1667, 0.8333, 0.1813], ["N", 0.0, 0.0, 0.1813], ["N", 0.1667, 0.3333, 0.1813], ["N", 0.3333, 0.6667, 0.1813], ["N", 0.3333, 0.1667, 0.1813], ["N", 0.5, 0.5, 0.1813], ["N", 0.6667, 0.8333, 0.1813], ["N", 0.5, 0.0, 0.1813], ["N", 0.6667, 0.3333, 0.1813], ["N", 0.8333, 0.6667, 0.1813], ["N", 0.8333, 0.1667, 0.1813], ["Ga", 0.0, 0.5, 0.2234], ["Ga", 0.1667, 0.8333, 0.2234], ["Ga", 0.0, 0.0, 0.2234], ["Ga", 0.1667, 0.3333, 0.2234], ["Ga", 0.3333, 0.6667, 0.2234], ["Ga", 0.3333, 0.1667, 0.2234], ["Ga", 0.5, 0.5, 0.2234], ["Ga", 0.6667, 0.8333, 0.2234], ["Ga", 0.5, 0.0, 0.2234], ["Ga", 0.6667, 0.3333, 0.2234], ["Ga", 0.8333, 0.6667, 0.2234], ["Ga", 0.8333, 0.1667, 0.2234], ["N", 0.1667, 0.6667, 0.2371], ["N", 0.3333, 1.0, 0.2371], ["N", 0.1667, 0.1667, 0.2371], ["N", 0.3333, 0.5, 0.2371], ["N", 0.5, 0.8333, 0.2371], ["N", 0.5, 0.3333, 0.2371], ["N", 0.6667, 0.6667, 0.2371], ["N", 0.8333, 1.0, 0.2371], ["N", 0.6667, 0.1667, 0.2371], ["N", 0.8333, 0.5, 0.2371], ["N", 0.0, 0.8333, 0.2371], ["N", 1.0, 0.3333, 0.2371], ["H", 0.3333, 1.0, 0.259], ["H", 0.1667, 0.1667, 0.259], ["H", 0.3333, 0.5, 0.259], ["H", 0.5, 0.8333, 0.259], ["H", 0.6667, 0.6667, 0.259], ["H", 0.6667, 0.1667, 0.259], ["H", 0.8333, 0.5, 0.259], ["H", 0.0, 0.8333, 0.259], ["H", 1.0, 0.3333, 0.259], ["O", 0.5177, 0.2712, 0.8659], ["O", 0.3825, 0.7761, 0.8991], ["O", 0.0757, 0.0034, 0.9574], ["Si", 0.8149, 0.1347, 0.7646], ["Si", 0.1692, 0.3629, 0.9048], ["Si", 0.8091, 0.5042, 0.8278], ["Si", 0.0394, 0.1208, 0.9434], ["O", 0.084, 0.7801, 0.9621], ["O", 0.7518, 0.4832, 0.7951], ["O", 0.2481, 0.4826, 0.6827], ["Si", 0.6433, 0.9777, 0.8129], ["Si", 0.4042, 0.1369, 0.8838], ["O", 0.6468, 0.6327, 0.7824], ["Si", 0.2959, 0.1496, 0.8052], ["O", 0.5342, 0.3123, 0.6967], ["O", 0.2449, 0.8988, 0.7346], ["O", 0.0168, 0.7414, 0.7062], ["Si", 0.3293, 0.8195, 0.7429], ["Si", 0.7018, 0.5364, 0.7678], ["O", 0.9854, 0.3304, 0.6811], ["O", 0.7761, 0.1125, 0.8299], ["O", 0.6222, 0.8423, 0.8707], ["O", 0.6815, 0.8535, 0.8105], ["O", 0.988, 0.0688, 0.8728], ["O", 0.4837, 0.9133, 0.8231], ["Si", 0.0113, 0.0029, 0.7691], ["O", 0.8077, 0.2225, 0.9444], ["O", 0.7181, 0.5264, 0.8522], ["O", 0.6318, 0.4785, 0.9069], ["O", 0.1455, 0.5019, 0.7784], ["O", 0.1693, 0.9879, 0.687], ["O", 0.3002, 0.4927, 0.9193], ["Si", 0.9104, 0.5875, 0.7203], ["O", 0.5629, 0.5657, 0.6961], ["Si", 0.3141, 0.3821, 0.847], ["Si", 0.6395, 0.926, 0.7294], ["O", 0.3467, 0.1822, 0.9636], ["O", 0.8409, 0.4524, 0.9218], ["O", 0.2432, 0.6579, 0.824], ["O", 0.7144, 0.2261, 0.6858], ["O", 0.8009, 0.3567, 0.8342], ["O", 0.1481, 0.0769, 0.7893], ["Si", 0.8705, 0.2785, 0.8181], ["Si", 0.9286, 0.3821, 0.9345], ["O", 0.8452, 0.8341, 0.6849], ["Si", 0.13, 0.5095, 0.7443], ["O", 0.78, 0.6103, 0.957], ["O", 0.9429, 0.1031, 0.7684], ["O", 0.2415, 0.0973, 0.8806], ["Si", 0.4775, 0.1812, 0.9493], ["Zn", 0.8043, 0.9658, 0.8681], ["Si", 0.4225, 0.5941, 0.9415], ["O", 0.6649, 0.0364, 0.7805], ["O", 0.0742, 0.5227, 0.6412], ["O", 0.6699, 0.8184, 0.644], ["O", 0.1462, 0.3244, 0.6387], ["O", 0.7052, 0.9907, 0.9721], ["O", 0.4638, 0.469, 0.863], ["O", 0.3221, 0.8115, 0.7776], ["O", 0.4909, 0.9098, 0.7352], ["Si", 0.8346, 0.2099, 0.6693], ["Zn", 0.7238, 0.6353, 0.6728], ["O", 0.6313, 0.9821, 0.9161], ["O", 0.0181, 0.4679, 0.9616], ["Si", 0.7205, 0.4799, 0.9353], ["O", 0.763, 0.0918, 0.7314], ["O", 0.8255, 0.2405, 0.636], ["O", 0.4742, 0.5043, 0.9598], ["Si", 0.3237, 0.8184, 0.8116], ["O", 0.1521, 0.208, 0.688], ["Si", 0.09, 0.7763, 0.8452], ["O", 0.8517, 0.6685, 0.6426], ["Si", 0.1755, 0.1111, 0.6647], ["Si", 0.2145, 0.3519, 0.7059], ["Si", 0.5123, 0.4251, 0.7152], ["O", 0.8923, 0.8588, 0.7835], ["O", 0.3675, 0.6755, 0.9617], ["O", 0.252, 0.9084, 0.9221], ["O", 0.6589, 0.3705, 0.6459], ["O", 0.0353, 0.2059, 0.9712], ["O", 0.1508, 0.2214, 0.9203], ["Si", 0.0727, 0.9899, 0.8791], ["Si", 0.3359, 0.8396, 0.6542], ["O", 0.124, 0.3708, 0.7311], ["Zn", 0.0101, 0.8187, 0.6609], ["O", 0.026, 0.3688, 0.9098], ["O", 0.4028, 0.9947, 0.8754], ["O", 0.503, 0.0613, 0.9618], ["O", 0.4659, 0.1847, 0.9155], ["Si", 0.1225, 0.9038, 0.7174], ["O", 0.3501, 0.3701, 0.7222], ["O", 0.0277, 0.8764, 0.8531], ["O", 0.1984, 0.3571, 0.871], ["O", 0.4245, 0.1442, 0.7958], ["O", 0.2648, 0.6548, 0.7335], ["O", 0.2884, 0.2381, 0.8316], ["O", 0.9689, 0.6341, 0.8305], ["O", 0.8648, 0.2785, 0.7825], ["O", 0.3136, 0.1823, 0.6451], ["Si", 0.1122, 0.422, 0.6587], ["O", 0.3366, 0.8098, 0.6876], ["O", 0.053, 0.9709, 0.7379], ["O", 0.188, 0.8291, 0.6421], ["O", 0.0356, 0.3713, 0.8258], ["O", 0.9921, 0.5135, 0.7335], ["O", 0.622, 0.8552, 0.6974], ["O", 0.3011, 0.4654, 0.8197], ["Si", 0.7497, 0.0561, 0.94], ["O", 0.8821, 0.0381, 0.9305], ["Si", 0.7246, 0.7991, 0.7819], ["Si", 0.586, 0.4375, 0.8732], ["Si", 0.674, 0.3447, 0.6793], ["O", 0.5533, 0.7122, 0.9224], ["O", 0.6826, 0.8399, 0.7514], ["Si", 0.2961, 0.8541, 0.8933], ["Zn", 0.4142, 0.6855, 0.6847], ["O", 0.3565, 0.7081, 0.6413], ["O", 0.58, 0.4295, 0.7467], ["O", 0.8355, 0.6204, 0.7465], ["O", 0.7998, 0.4958, 0.6948], ["O", 0.2191, 0.8722, 0.8231], ["O", 0.0429, 0.0107, 0.6434], ["O", 0.8279, 0.0625, 0.6721], ["Si", 0.7504, 0.8954, 0.6734], ["Si", 0.1788, 0.4993, 0.8119], ["O", 0.4669, 0.9827, 0.6417], ["Si", 0.1094, 0.8902, 0.9373], ["Si", 0.548, 0.826, 0.9012], ["O", 0.0242, 0.8951, 0.909], ["O", 0.1571, 0.7531, 0.8745], ["O", 0.6252, 0.3374, 0.9575]]}, "definitions": "The barrier for holes is the channel's valence edge less the insulator's, and that for electrons is the insulator's conduction edge less the channel's. By our own rule, the glass's valence edge passes over one filled level for every 20 anions, which in oxides usually puts it 0.2 to 0.7 eV under the highest, and with nitrogen can put it further. Its conduction edge passes over up to as many empty levels that are spread over fewer than ten atoms.", "run_times": ["r²SCAN and HSE06 on the channel's crystal (4 atoms): 11 s on 16 vCPUs (Intel Xeon).", "melt, quench and vibrations of the glass with PET-MAD, 6 runs (116 atoms): 1,247 to 2,965 s each on 4 vCPUs (AMD EPYC, Intel Xeon).", "r²SCAN relaxation of the glass in the DFT code, 6 runs (116 atoms): 167 to 259 s each on 16 vCPUs (AMD EPYC, Intel Xeon).", "levels of the glass in the DFT code, once with HSE06 and twice with dielectric-dependent PBE0, 6 runs (116 atoms): 216 to 389 s each on 16 vCPUs (AMD EPYC, Intel Xeon).", "melt and quench of the insulator on the channel with PET-MAD, 10 runs (299 atoms): 785 to 2,115 s each on 16 vCPUs (AMD EPYC, Intel Xeon).", "r²SCAN relaxation of the stack in the DFT code, 10 runs (389 atoms): 312 to 669 s each on 16 vCPUs (AMD EPYC, Intel Xeon)."]}